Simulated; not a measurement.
{"formula": "C18H28CoN14O2S2", "space_group": "P-1", "property": "magnetic ground state among collinear orders", "method": {"name": "r²SCAN+rVV10", "program": "dft", "known_error": "On insulators without a U in our tests, it told rightly whether a magnet has a net moment or is an antiferromagnet in 124 of 135, missed measured ordered moments by 0.4 μB on average, and gave an order to 9 of 22 that really have none. Its competing phases and elements may have used one too. Put on one zero, their energies agreed within 0.13 meV per atom in nine of ten, but about one magnetic run in fifty ended in another state."}, "notes": ["The moments are spins alone, and a site's is that within a sphere whose radius is about 0.4 of its atom's shortest bond.", "A label such as N2 counts that element's sites, in the structure's order.", "Without a U, the gap in r²SCAN+rVV10 of a compound with moments on an open d shell can be several times too narrow."], "caution": "Some of these results are doubtful; see the notes after them.", "structure": {"cell": {"a": 7.501, "b": 8.992, "c": 10.291, "alpha": 114.85, "beta": 91.24, "gamma": 94.48}, "sites": [["Co", "1a", 0, 0, 0], ["C", "2i", 0.0739, 0.8276, 0.675], ["C", "2i", 0.1488, 0.0835, 0.7565], ["C", "2i", 0.1541, 0.685, -0.0035], ["C", "2i", 0.2679, 0.0893, 0.5325], ["C", "2i", 0.3185, 0.2639, 0.1553], ["C", "2i", 0.3913, 0.0387, 0.1478], ["C", "2i", 0.4082, 0.509, 0.5309], ["C", "2i", 0.4157, 0.5547, 0.6912], ["C", "2i", 0.4706, 0.0866, 0.5354], ["O", "2i", -0.0114, 0.4251, 0.6921], ["N", "2i", 0.0641, 0.7696, 0.9676], ["N", "2i", 0.0786, 0.9695, 0.7954], ["N", "2i", 0.1358, 0.8484, 0.564], ["N", "2i", 0.183, 0.0124, 0.6178], ["N", "2i", 0.2607, 0.1052, 0.1023], ["N", "2i", 0.4758, 0.2901, 0.2283], ["N", "2i", 0.4756, 0.853, 0.7746], ["H", "2i", 0.0627, 0.5643, 0.2193], ["H", "2i", 0.0261, 0.7084, 0.67], ["H", "2i", 0.0752, 0.6736, 0.3823], ["H", "2i", 0.1736, 0.2142, 0.8234], ["H", "2i", 0.2086, 0.0236, 0.423], ["H", "2i", 0.2296, 0.215, 0.5762], ["H", "2i", 0.2498, 0.3588, 0.1433], ["H", "2i", 0.2818, 0.5645, 0.7312], ["H", "2i", 0.3221, 0.3932, 0.4781], ["H", "2i", 0.3406, 0.601, 0.5101], ["H", "2i", 0.3893, 0.9093, 0.1227], ["H", "2i", 0.4738, 0.8509, 0.3532], ["H", "2i", 0.4773, 0.8414, 0.5209], ["H", "2i", 0.4779, 0.463, 0.7161], ["S", "2i", 0.2859, 0.5729, 0.0358]], "relaxed_in": "r²SCAN+rVV10", "starting_structure": "a measured one from the Crystallography Open Database"}, "values": {"magnetic_order": "ferromagnetic", "kind_of_order_is_decided_in_this_method": false, "net_moment_μB_per_formula_unit": 3.0, "magnetisation_T": 0.056, "site_moments_μB": {"Co": 2.55, "N2": 0.03, "N5": 0.03}}, "ground_state": {"method": "r²SCAN+rVV10", "program": "dft", "energy_above_hull_meV_per_atom": 196}, "notes_on_the_results": {"notes": ["Its volume ends 6% smaller than in the measured structure from which it began. The calculation leaves out thermal and zero-point expansion.", "The magnetic order is undecided, since the lowest states are too close to rank with confidence. One of them has opposed spins and no net moment, and the values are for another. The spins lie 7.5 Å or more apart and hardly couple, so they would be paramagnetic at all but the lowest temperatures.", "This is the lowest state found from nine collinear starts. With the full k-points, and relaxed only where that promised a gain, the best other state, in which the share of Co–Co pairs that are opposed is all at 7.50 Å, all at 8.99 Å and all at 10.29 Å, lies within 0.1 meV per Co of it.", "Other spin states of Co were relaxed from the one that is given, of a net 3 μB per Co, with any net moment held. They kept its symmetry, so another distortion could lower them. The state of 1 μB lies 5 meV per Co higher."]}}